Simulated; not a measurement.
{"formula": "Hg3SnTe2F6", "space_group": "P-3m1", "property": "electric field gradients and quadrupole couplings", "method": {"name": "r²SCAN+rVV10", "program": "dft", "known_error": "These runs use's own PAW data, which differ from the ground state's."}, "notes": ["The gradients are for atoms at rest. Vzz is the tensor's principal value of largest size. A coupling is the size of eQVzz/h, for the isotope's tabulated quadrupole moment Q (Stone, IAEA, INDC(NDS)-0833, 2021).", "Spin–orbit coupling is left out, which can move the gradients at and beside Hg, Sn and Te. In our tests it moved some heavy elements' by next to nothing, and Bi's in Bi₂Se₃ by over half.", "We haven't compared a gradient at Hg with measurement, so the known error doesn't cover it.", "The remaining notes are on the crystal's structure and ground state.", "The gap of a halide in r²SCAN+rVV10 is typically 25 to 35% too narrow, by our tests.", "With spin–orbit coupling a gap in r²SCAN+rVV10 is usually too narrow, so it needn't be nearer the real one than the gap without."], "caution": "The crystal's structure or ground state is in some doubt; see the notes after the results.", "structure": {"cell": {"a": 7.897, "c": 4.661}, "sites": [["Hg", "3e", 0.5, 0, 0], ["Sn", "1b", 0, 0, 0.5], ["Te", "2d", "1/3", "2/3", 0.2942], ["F", "6i", 0.1201, 0.8799, 0.2648]], "relaxed_in": "r²SCAN+rVV10", "starting_structure": "a calculated one, made by putting other elements into a structure from the Materials Project or the Crystallography Open Database and relaxing it with the learned potential PET-OMat"}, "values": {"sites": {"Hg": {"Vzz_1e21_V_per_m2": -63.7, "asymmetry": 0.25, "Vzz_axis": "towards a neighbouring Te", "isotope": "201Hg", "quadrupole_coupling_size_MHz": 596, "highest_NQR_line_MHz": 301}, "Sn": {"Vzz_1e21_V_per_m2": 3.11, "asymmetry": 0.0}, "Te": {"Vzz_1e21_V_per_m2": -18.2, "asymmetry": 0.0}, "F": {"Vzz_1e21_V_per_m2": 10.7, "asymmetry": 0.13}}}, "ground_state": {"method": "r²SCAN+rVV10", "program": "dft", "energy_above_hull_meV_per_atom": 52, "magnetic_order": "none"}, "notes_on_the_results": {"notes": ["The remaining notes are on the crystal's structure and ground state.", "The crystal's relaxation moved far from the starting structure.", "The crystal lies 52 meV per atom above another structure of this formula, one from Alexandria in space group C2/m."]}, "run_times": {"this_property": ["r²SCAN+rVV10 single point with electric field gradients (12 atoms, 200 k-points): 20 s on 4 vCPUs (Intel Xeon)."]}}